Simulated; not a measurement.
{"formula": "BaPdCuIn", "space_group": "R3m", "property": "electric field gradients and quadrupole couplings", "method": {"name": "r²SCAN", "program": "our DFT code", "known_error": "In our tests on 74 crystals, 83 quadrupole couplings of various elements lay typically 10% from the measured ones, and within 25% four times in five, though small ones can be far off."}, "notes": ["The gradients are for atoms at rest. Vzz is the tensor's principal value of largest size. A coupling is the size of eQVzz/h, for the isotope's tabulated quadrupole moment Q (Stone, IAEA, INDC(NDS)-0833, 2021).", "Spin–orbit coupling is left out, which can move the gradients at and beside In. In our tests it moved some heavy elements' by next to nothing, and Bi's in Bi₂Se₃ by over half.", "The gradient at Pd is what is left of large parts that cancel. In our repeats of gradients over 0.3 × 10²¹ V/m² that passed our other checks, our DFT code's and VASP's sizes differed by over a quarter at 3 of 36 sites of Pd and 12 of 55 of Pt."], "caution": "Some of these results are doubtful; see the notes after them.", "values": {"sites": {"Ba": {"Vzz_1e21_V_per_m2": -12.1, "asymmetry": 0.0, "isotope": "137Ba", "quadrupole_coupling_size_MHz": 69.3, "highest_NQR_line_MHz": 34.6}, "Pd": {"Vzz_1e21_V_per_m2": 11.1, "asymmetry": 0.0, "isotope": "105Pd", "quadrupole_coupling_size_MHz": 178, "highest_NQR_line_MHz": 53.3}, "Cu": {"Vzz_1e21_V_per_m2": 6.7, "asymmetry": 0.0, "Vzz_axis": "along c", "isotope": "63Cu", "quadrupole_coupling_size_MHz": 35.7, "highest_NQR_line_MHz": 17.8}, "In": {"Vzz_1e21_V_per_m2": 21.0, "asymmetry": 0.0, "isotope": "115In", "quadrupole_coupling_size_MHz": 392, "highest_NQR_line_MHz": 65.4}}}, "structure": {"cell": {"a": 4.622, "c": 16.728}, "sites": [["Ba", "3a", 0, 0, 0], ["Pd", "3a", 0, 0, 0.1897], ["Cu", "3a", 0, 0, 0.813], ["In", "3a", 0, 0, 0.5024]], "relaxed_in": "r²SCAN", "starting_structure": "a calculated one from the Alexandria database"}, "ground_state": {"method": "r²SCAN", "program": "our DFT code", "energy_above_hull_meV_per_atom": 66, "magnetic_order": "none"}, "notes_on_the_results": {"notes": ["By Löwdin's projections, Cu's d orbitals hold 9.77 electrons, and dxy + dx²−y² − (dxz + dyz)/2 − dz² is −0.03, with z along the axis of Vzz. These counts move charge from anions to cations, so they compare only between sites with like neighbours, and to about 0.03 electron. A positive imbalance makes Vzz more positive, but uneven p orbitals, which aren't counted, often outweigh it.", "At Ba, Pd and In, a coarser mesh of k-points may change the gradient by up to a quarter, or by 0.04 × 10²¹ V/m² where it is small."]}, "run_times": {"this_property": ["Our DFT code, r²SCAN single point with electric field gradients, 2 runs (4 atoms): 22 s (4,500 k-points) and 43 s (12,348 k-points) on 16 vCPUs (AMD EPYC).", "Our DFT code, r²SCAN single point (4 atoms, 2,646 k-points): 58 s on 4 vCPUs (AMD EPYC).", "Together these used 21 vCPU-minutes."]}}